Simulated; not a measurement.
{"formula": "Y2Rh3IrP4", "space_group": "P-4m2", "property": "plasma frequency and Fermi velocity", "method": {"name": "r²SCAN", "program": "The DFT code and BoltzTraP2 26.3.1", "known_error": "In our tests on 28 metals, its plasma frequencies missed the measured ones by 13% in the median and were mostly too high, most of all in the magnets Fe and FeSn, at 1.7 and 2.6 times the measured."}, "notes": ["BoltzTraP2 interpolated the bands from 840 irreducible k-points. The sums over the Fermi surface are at 300 K, without spin–orbit coupling. The plasma frequency is Drude's, unscreened. All electrons are taken to have one mean free path λ, which isn't calculated. Correlations that make electrons heavier are left out."], "values": {"plasma_frequency_eV": 3.57, "rms_fermi_velocity_1e5_m_per_s": 4.49, "resistivity_times_mean_free_path_1e-16_ohm_m2": 19.5, "lowest_plasma_frequency_eV": 2.7, "highest_plasma_frequency_eV": 3.93, "resistivity_times_mean_free_path_along_best_axis_1e-16_ohm_m2": 16.5, "resistivity_times_mean_free_path_along_worst_axis_1e-16_ohm_m2": 30.9}, "structure": {"cell": {"a": 4.091, "c": 9.488}, "sites": [["Y", "2g", 0, 0.5, 0.2585], ["Rh", "1a", 0, 0, 0], ["Rh", "2g", 0, 0.5, 0.6142], ["Ir", "1b", 0.5, 0.5, 0], ["P", "1c", 0.5, 0.5, 0.5], ["P", "1d", 0, 0, 0.5], ["P", "2g", 0, 0.5, 0.8594]], "relaxed_in": "r²SCAN", "starting_structure": "a calculated one from the Alexandria database"}, "ground_state": {"method": "r²SCAN", "program": "dft", "energy_above_hull_meV_per_atom": 74, "magnetic_order": "none"}, "notes_on_the_results": {"notes": ["The plasma frequency is 3.93 eV in the ab plane and 2.70 along c, with a root mean square of 3.57. On their own k-mesh, these sums have 0.38 states per eV and atom at the Fermi level.", "The resistivity times λ is 16.5 × 10⁻¹⁶ Ω m² in the ab plane and 30.9 along c, with a harmonic mean of 19.5."]}, "run_times": {"this_property": ["r²SCAN single point with band energies (10 atoms, 294 k-points, bands at 60 k-points): 19 s on 4 vCPUs (AMD EPYC).", "r²SCAN single point with band energies, 6 runs (10 atoms, 294 k-points): from 11 s (bands at 135 k-points) to 28 s (bands at 840 k-points) on 16 vCPUs (AMD EPYC), summing to 1.9 min.", "BoltzTraP2, band interpolation and Boltzmann transport, 4 runs (10 atoms, 5 bands): from 4 s (60 irreducible k-points) to 12 s (840 irreducible k-points) on 4 vCPUs (AMD EPYC), summing to 27 s.", "Together these used 33 vCPU-minutes."]}}